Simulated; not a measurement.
{"formula": "CsBrF6", "space_group": "R-3", "property": "electric field gradients and quadrupole couplings", "method": {"name": "r²SCAN", "program": "dft", "known_error": "In our tests on 74 crystals, 83 quadrupole couplings of various elements lay typically 10% from the measured ones, and within 25% four times in five, though small ones can be far off."}, "notes": ["The gradients are for atoms at rest. Vzz is the tensor's principal value of largest size. A coupling is the size of eQVzz/h, for the isotope's tabulated quadrupole moment Q (Stone, IAEA, INDC(NDS)-0833, 2021).", "The remaining notes are on the crystal's structure and ground state.", "The gap of a halide in r²SCAN is typically 25 to 35% too narrow, by our tests."], "values": {"sites": {"Cs": {"Vzz_1e21_V_per_m2": 1.54, "asymmetry": 0.0, "isotope": "133Cs", "quadrupole_coupling_size_MHz": 0.128, "highest_NQR_line_MHz": 0.027}, "Br": {"Vzz_1e21_V_per_m2": 0.42, "asymmetry": 0.0, "Vzz_axis": "along c", "isotope": "79Br", "quadrupole_coupling_size_MHz": 3.15, "highest_NQR_line_MHz": 1.57}, "F": {"Vzz_1e21_V_per_m2": 20.2, "asymmetry": 0.04}}}, "structure": {"cell": {"a": 7.886, "c": 8.006}, "sites": [["Cs", "3a", 0, 0, 0], ["Br", "3b", 0, 0, 0.5], ["F", "18f", 0.0521, 0.2139, 0.6377]], "relaxed_in": "r²SCAN", "starting_structure": "a measured one from the Crystallography Open Database"}, "ground_state": {"method": "r²SCAN", "program": "dft", "energy_above_hull_meV_per_atom": 0, "magnetic_order": "none"}, "notes_on_the_results": {"notes": ["By Löwdin's projections, Br's p orbital along the axis of Vzz holds 0.91 electrons, and the two across it 0.91 each on average. These counts move charge from anions to cations, so they compare only between sites with like neighbours, and to about 0.03 electron. In our tests an imbalance of under 0.2 electron followed the gradient poorly."]}, "run_times": {"this_property": ["r²SCAN single point with electric field gradients (8 atoms, 275 k-points): 7 s on 4 vCPUs (AMD EPYC).", "r²SCAN single point (8 atoms, 275 k-points): 8 s on 4 vCPUs (AMD EPYC).", "Together these used 60 vCPU-seconds."]}}